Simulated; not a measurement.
{"formula": "Hf3NiRu2", "space_group": "P4/mmm", "property": "relaxed structure and formation energy", "method": {"name": "r²SCAN", "program": "dft", "known_error": "On magnetic metals in our tests, it missed measured formation enthalpies by 0.08 eV per atom and volumes by 2% on average. Its competing phases and elements may have used any of our builds. Put on one zero, their energies agreed within 0.13 meV per atom in nine of ten, but about one magnetic run in fifty ended in another state."}, "notes": ["A learned potential took the relaxation's first steps, and DFT finished it. No distortion of lower symmetry was looked for, except any that an order of spins or orbitals brings, so the crystal may be unstable against one.", "The values with spin–orbit coupling rest on a further run, with no atom moved and the spins started along c. All the others leave it out.", "The hull is built from a list of measured and predicted phases of these elements, in the same method. Most of those were relaxed by a learned potential and then loosely by DFT, which in a few left the potential's cell as it was.", "In our tests the cohesive energies of 22 transition metals missed by 0.4 eV per atom on average, and a compound carries its elements' errors in proportion.", "The states at the Fermi level are averaged over about 0.1 eV.", "A label such as Hf1 counts that element's sites, in the structure's order.", "The formation energy is relative to hcp Hf, ferromagnetic fcc Ni and hcp Ru.", "Our list of phases has no other structure of this formula, so none was compared.", "r²SCAN can give a metal moments that are too large, or that the real one lacks, and can choose the wrong order."], "structure": {"cell": {"a": 3.216, "c": 9.601}, "sites": [["Hf", "1a", 0, 0, 0], ["Hf", "2g", 0, 0, 0.3378], ["Ni", "1d", 0.5, 0.5, 0.5], ["Ru", "2h", 0.5, 0.5, 0.1695]], "relaxed_in": "r²SCAN", "before_relaxation": {"source": "a calculated one from the Alexandria database", "space_group": "P4/mmm", "cell": {"a": 3.215, "c": 9.748}, "sites": [["Hf", "1a", 0, 0, 0], ["Hf", "2g", 0, 0, 0.3374], ["Ni", "1d", 0.5, 0.5, 0.5], ["Ru", "2h", 0.5, 0.5, 0.1688]]}}, "values": {"formation_energy_eV_per_atom": -0.684, "energy_above_hull_meV_per_atom": 59, "cohesive_energy_eV_per_atom": 6.74, "band_gap_eV": 0.0, "states_at_fermi_level_per_eV_per_atom": 0.4, "unenhanced_sommerfeld_coefficient_mJ_per_K2_per_mol_of_atoms": 0.93, "density_g_per_cm3": 13.31, "volume_Å3_per_atom": 16.55, "magnetic_order": "antiferromagnetic", "kind_of_order_is_decided_in_this_method": true, "net_moment_μB_per_formula_unit": 0.0, "formation_energy_with_spin_orbit_eV_per_atom": -0.693, "band_gap_with_spin_orbit_eV": 0.0, "states_at_fermi_level_with_spin_orbit_per_eV_per_atom": 0.41, "dimensions_of_bonding": 3, "is_polar": false, "nearest_neighbours_Å": {"Hf–Ni": 2.76, "Hf–Ru": 2.79}, "neighbours": {"Hf1": "8 Ru at 2.80 Å and 6 Hf (4 at 3.22 and 2 at 3.24 Å)", "Hf2": "4 Ni at 2.76 Å, 4 Ru at 2.79 Å and 6 Hf (1 at 3.12, 4 at 3.22 and 1 at 3.24 Å)", "Ni": "8 Hf at 2.76 Å, 2 Ru at 3.17 Å and 4 Ni at 3.22 Å", "Ru": "8 Hf (4 at 2.79 and 4 at 2.80 Å), 1 Ni at 3.17 Å and 5 Ru (4 at 3.22 and 1 at 3.25 Å)"}, "lowest_mixture_of_other_formulas": [{"formula": "HfRu", "space_group": "Pm-3m", "share_of_atoms": 0.667, "formation_energy_eV_per_atom": -0.864, "structure_is_from": "the Materials Project"}, {"formula": "HfNi", "space_group": "Cmcm", "share_of_atoms": 0.333, "formation_energy_eV_per_atom": -0.5, "structure_is_from": "the Materials Project"}], "energy_above_that_mixture_meV_per_atom": 59}, "run_times": {"relaxation_and_ground_state": ["The learned potential PET-OMat, first guess at the structure, which DFT may not use (6 atoms): 9 s on 4 vCPUs (Intel Xeon).", "r²SCAN single point, 13 runs: from 6 s (6 atoms, 324 k-points, light settings) to 51 s (12 atoms, 192 k-points, spin-polarised, light settings) on 4 vCPUs (AMD EPYC), summing to 4.5 min.", "r²SCAN single point, 3 runs (spin-polarised): from 25 s (12 atoms, 512 k-points) to 32 s (24 atoms, 98 k-points, light settings) on 16 vCPUs (AMD EPYC), summing to 86 s.", "r²SCAN relaxation, 5 runs (spin-polarised): from 14 s (6 atoms, 384 k-points, 5 steps) to 30 s (12 atoms, 243 k-points, 5 steps) on 16 vCPUs (AMD EPYC), summing to 1.8 min.", "r²SCAN single point with band energies (12 atoms, 512 k-points, bands at 127 k-points, spin-polarised): 40 s on 16 vCPUs (AMD EPYC).", "r²SCAN single point with density of states (12 atoms, 147 k-points, 1,176-point k-mesh for the density of states, spin-polarised): 25 s on 16 vCPUs (AMD EPYC).", "r²SCAN+SOC single point with density of states (12 atoms, 147 k-points, 1,176-point k-mesh for the density of states): 81 s on 16 vCPUs (AMD EPYC).", "Together these used 1.8 vCPU-hours."]}}